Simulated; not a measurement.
{"formula": "Cu2HfIn", "space_group": "Fm-3m", "property": "relaxed structure and formation energy", "method": {"name": "r²SCAN", "program": "dft", "known_error": "On alloys and other crystals with few anions or none in our tests, it missed measured formation enthalpies by 0.05 eV per atom and volumes by 1.5% on average."}, "notes": ["A learned potential took the relaxation's first steps, and DFT finished it. No distortion of lower symmetry was looked for, except any that an order of spins or orbitals brings, so the crystal may be unstable against one.", "The values with spin–orbit coupling rest on a further run, with no atom moved. All the others leave it out.", "The hull is built from a list of measured and predicted phases of these elements, in the same method. Most of those were relaxed by a learned potential and then loosely by DFT, which in a few left the potential's cell as it was.", "In our tests the cohesive energies of 22 transition metals missed by 0.4 eV per atom on average, and a compound carries its elements' errors in proportion.", "The states at the Fermi level are averaged over about 0.1 eV.", "The formation energy is relative to fcc Cu, hcp Hf and tetragonal In.", "Our list of phases has no other structure of this formula, so none was compared."], "values": {"formation_energy_eV_per_atom": -0.212, "energy_above_hull_meV_per_atom": 0, "cohesive_energy_eV_per_atom": 4.35, "band_gap_eV": 0.0, "states_at_fermi_level_per_eV_per_atom": 0.3, "unenhanced_sommerfeld_coefficient_mJ_per_K2_per_mol_of_atoms": 0.71, "density_g_per_cm3": 10.91, "volume_Å3_per_atom": 16.0, "magnetic_order": "none", "formation_energy_with_spin_orbit_eV_per_atom": -0.211, "band_gap_with_spin_orbit_eV": 0.0, "states_at_fermi_level_with_spin_orbit_per_eV_per_atom": 0.3, "dimensions_of_bonding": 3, "is_polar": false, "nearest_neighbours_Å": {"Cu–Hf": 2.75, "Cu–In": 2.75}, "neighbours": {"Cu": "4 In at 2.75 Å, 4 Hf at 2.75 Å and 6 Cu at 3.17 Å", "Hf": "8 Cu at 2.75 Å and 6 In at 3.17 Å", "In": "8 Cu at 2.75 Å and 6 Hf at 3.17 Å"}, "lowest_mixture_of_other_formulas": [{"formula": "Hf2Cu2In", "space_group": "P4_2/mnm", "share_of_atoms": 0.492, "formation_energy_eV_per_atom": -0.283, "structure_is_from": "the Materials Project"}, {"formula": "HfCu8In3", "space_group": "R3m", "share_of_atoms": 0.455, "formation_energy_eV_per_atom": -0.11, "structure_is_from": "Alexandria"}, {"formula": "Hf2In5", "space_group": "P4/mbm", "share_of_atoms": 0.053, "formation_energy_eV_per_atom": -0.251, "structure_is_from": "the Materials Project"}], "energy_above_that_mixture_meV_per_atom": -9}, "structure": {"cell": {"a": 6.349}, "sites": [["Cu", "8c", 0.25, 0.25, 0.25], ["Hf", "4a", 0, 0, 0], ["In", "4b", 0.5, 0.5, 0.5]], "relaxed_in": "r²SCAN", "before_relaxation": {"source": "a calculated one from the Materials Project", "space_group": "Fm-3m", "cell": {"a": 6.343}, "sites": [["Cu", "8c", 0.25, 0.25, 0.25], ["Hf", "4a", 0, 0, 0], ["In", "4b", 0.5, 0.5, 0.5]]}}, "notes_on_the_results": {"notes": ["The relaxed crystal is itself among the listed phases, one from the Materials Project, and the Materials Project or the COD lists a sample in its space group.", "No lower state came from starting with parallel spins."]}, "run_times": {"relaxation_and_ground_state": ["r²SCAN single point, 4 runs (4 atoms): from 1 s (8×8×8 k-mesh, light settings) to 6 s (8×8×8 k-mesh, spin-polarised, light settings) on 4 vCPUs (AMD EPYC), summing to 13 s.", "r²SCAN relaxation, 2 runs (4 atoms, 4 steps): 18 s (15×15×15 k-mesh) and 21 s (9×9×9 k-mesh) on 4 vCPUs (AMD EPYC).", "r²SCAN single point with band energies (4 atoms, 9×9×9 k-mesh, bands at 132 k-points): 5 s on 4 vCPUs (AMD EPYC).", "r²SCAN single point with density of states (4 atoms, 13×13×13 k-mesh): 5 s on 4 vCPUs (AMD EPYC).", "r²SCAN+SOC single point with density of states (4 atoms, 13×13×13 k-mesh): 32 s on 16 vCPUs (AMD EPYC).", "Together these used 13 vCPU-minutes."]}}